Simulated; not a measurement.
{"formula": "Ru2SeS3", "space_group": "P2_1", "property": "band gap under pressure", "method": {"name": "r²SCAN, from cells of slightly less and more volume with the shape and atoms relaxed, at 0 K", "program": "dft", "known_error": "In our tests of r²SCAN on nine mostly stiff crystals without moments, the gap's dE/d ln V was on average 1.0 eV from the measured one and its dE/dP 7 meV per GPa, though a soft crystal's error per GPa can be many times that."}, "caution": "Some of these results are doubtful; see the notes after them.", "structure": {"cell": {"a": 5.72, "b": 5.721, "c": 5.724, "beta": 90.69}, "sites": [["Ru", "2a", -0.0001, 0, 0.2594], ["Ru", "2a", 0.4925, 0.5082, 0.2515], ["Se", "2a", 0.1172, 0.8889, 0.8667], ["S", "2a", 0.1155, 0.6205, 0.3681], ["S", "2a", 0.3869, 0.1188, 0.3642], ["S", "2a", 0.3878, 0.3928, 0.8591]], "relaxed_in": "r²SCAN", "starting_structure": "a calculated one from the Materials Project"}, "values": {"gap_slope_with_pressure_meV_per_GPa": -3.9, "gap_slope_with_log_volume_eV": 0.67, "least_direct_gap_slope_with_log_volume_eV": -0.14, "hydrostatic_bulk_modulus_GPa": 172}, "ground_state": {"method": "r²SCAN", "program": "dft", "energy_above_hull_meV_per_atom": 25, "band_gap_eV": 0.71, "magnetic_order": "none"}, "notes_on_the_results": {"notes": ["With 2% less and more volume (steps of 0.02 in ln V), and the shape and atoms relaxed, the pressure changes by +3.62 and −3.28 GPa, which is a bulk modulus of 172 GPa. Each 1% of volume changes a by 0.33%, b by 0.33% and c by 0.33%, and the angles too.", "The r²SCAN gap changes by −12 meV when squeezed and by +15 meV when stretched, so dE/d ln V is 0.67 eV and dE/dP is −3.9 meV per GPa.", "The least direct gap changes by +5 meV when squeezed and by −1 meV when stretched, so its dE/d ln V is −0.14 eV and its dE/dP is 0.8 meV per GPa. The two sides differ, so that slope is rough.", "A slope of under 1 eV in the volume is within the method's error, so even its sign is unsure.", "The remaining notes are on the crystal's structure and ground state.", "At its size, the gap in r²SCAN is typically 20 to 40% too narrow, by our tests, and can be under half the real one."]}, "run_times": {"this_property": ["r²SCAN relaxation in a fixed cell, 7 runs (12 atoms, 200 k-points): from 10 s (1 step) to 39 s (4 steps) on 16 vCPUs (AMD EPYC), summing to 2.6 min.", "r²SCAN single point with band energies, 3 runs (12 atoms, bands at 53 k-points): from 26 s (128 k-points) to 28 s (126 k-points) on 4 vCPUs (AMD EPYC), summing to 80 s.", "Together these used 48 vCPU-minutes."]}}